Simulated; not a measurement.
{"formula": "GeS2", "space_group": "Fdd2", "property": "point defect", "of": {"defect": "Ni on Ge's site", "site": ["Ge", "16b", 0.1243, 0.1124, 0.2664]}, "method": {"name": "r²SCAN+rVV10 supercell at one k-point, searched from several starting structures in PBEsol, corrected for its size, and set against HSE06's band edges", "program": "VASP 6.6.1, with our DFT code for the band edges and the permittivity, and pydefect 0.10.1 for the correction", "known_error": "Twenty-nine levels of Ti to Cu, nearly all in tetrahedral semiconductors, were 0.2 eV from measured ones on average, but both in gaps of over 3.5 eV were 0.8 too high; formation energies were 0.5 eV off for Schottky and Frenkel pairs, nearly all in halides, and a like calculation of neutral oxygen vacancies was 0.8 eV off."}, "notes": ["Charges from +4 to −4 were calculated, in a supercell of 54 atoms whose images lie 11.8 Å apart. There, at one mean-value k-point, away from Γ, VASP relaxed 51 defect structures with PBEsol, and then, with r²SCAN+rVV10, the best at each charge that the defect held. A relaxation stops, often at its first step in the second functional, once it is predicted to gain under 4 meV more in the first or 8 meV in the second, and that gain is counted. One that runs out of steps may have up to 50 meV left. The size correction (after Kumagai and Oba) uses a static permittivity of 5.3 to 8.5 by axis. Of two sites it is on the one that is lowest at a charge of −2, by 0.03 eV in PBEsol. Its other charges were started only there, and on another site its levels may differ.", "Only the nearest neighbours are listed, so longer bonds may be left out.", "The remaining notes are on the crystal's structure and ground state.", "The gap in r²SCAN+rVV10 is typically 20 to 30% too narrow, by our tests."], "caution": "Some of these results are doubtful; see the notes after them.", "values": {"stable_charges": null, "transition_levels": null, "formation_energy_with_fermi_level_at_valence_band_top_eV": null, "formation_energy_with_fermi_level_in_mid_gap_eV": null}, "structure": {"cell": {"a": 11.762, "b": 22.524, "c": 6.885}, "sites": [["Ge", "8a", 0, 0, 0], ["Ge", "16b", 0.1243, 0.1124, 0.2664], ["S", "16b", 0.0497, 0.4258, 0.3032], ["S", "16b", 0.0595, 0.3716, 0.8175], ["S", "16b", 0.0908, 0.2712, 0.4115]], "relaxed_in": "r²SCAN+rVV10", "starting_structure": "a calculated one from the Materials Project"}, "ground_state": {"method": "r²SCAN+rVV10", "program": "our DFT code", "energy_above_hull_meV_per_atom": 6, "magnetic_order": "none"}, "notes_on_the_results": {"notes": ["The band edges are HSE06's, by our DFT code, 3.5 eV apart. Aligned by the mean electrostatic potential, HSE06's valence-band top lies 0.46 eV below r²SCAN+rVV10's, and its conduction-band bottom 0.31 eV above r²SCAN+rVV10's, whose gap is 2.75 eV with the supercell's settings. Unless it is said below, a deep level stays put while those edges move, so its depth changes by that edge's shift.", "The defect's levels aren't settled, since at a charge of +4 the whole cell rearranged. Started from the same rearrangement, the perfect supercell gains nothing that matters in PBEsol, so the rearrangement is the defect's own, and reaches too far for this cell.", "The study goes on without counting those runs of the defect, so none of the numbers below is settled. As the Fermi level rises through the gap, the defect's charge goes from +2 to +1, then 0, then −1, then −2. (+2/+1) lies 0.05 eV above the valence-band top and 3.48 eV below the conduction-band bottom. (+1/0) lies 0.87 eV above the valence-band top and 2.65 eV below the conduction-band bottom. (0/−1) lies 1.60 eV above the valence-band top and 1.92 eV below the conduction-band bottom. (−1/−2) lies 2.63 eV above the valence-band top and 0.89 eV below the conduction-band bottom.", "At a charge of −2, with two unpaired electrons and 79% of the atoms' spin on one Ni, it has 4 S at 2.25 to 2.27 Å, where Ge had 4 S at 2.22 Å. At a charge of −1, with three unpaired electrons and 61% of the atoms' spin on one Ni, it has 4 S at 2.16 to 2.21 Å, where Ge had 4 S at 2.22 Å. At a charge of 0, with two unpaired electrons and 73% of the atoms' spin on one Ni, it has 4 S at 2.15 to 2.28 Å, where Ge had 4 S at 2.22 Å, and lies 0.4 Å off the site, and one S atom has moved 1.4 Å off its site, and two S have formed a bond of 2.09 Å. At a charge of +1, with three unpaired electrons and 56% of the atoms' spin on one Ni, it has 4 S at 2.11 to 2.28 Å, where Ge had 4 S at 2.22 Å, and one S atom has moved 1.8 Å off its site, and two S have formed a bond of 2.09 Å. At a charge of +2, with two unpaired electrons and 49% of the atoms' spin on one Ni, it has 4 S at 2.14 to 2.30 Å, where Ge had 4 S at 2.22 Å (of which 1 S is now 3.43 Å away), and lies 0.4 Å off the site, and 2 S atoms have moved 1.5 to 1.7 Å off their sites, and two S have formed a bond of 2.04 Å.", "Formation energy, not settled: 1.91 eV with the Fermi level in mid-gap (1.15 eV at the valence-band top and −0.74 eV at the conduction-band bottom), under the conditions of growth that favour the defect most, with chemical potentials, counted from the elements at 0 K, of −0.78 eV for Ni and −0.58 eV for Ge, in equilibrium with solid NiS₂ from the Materials Project. Where the energy is below zero, the defect would form until it had moved the Fermi level.", "At a charge of 0 the defect can capture an electron from the conduction-band bottom, which frees 1.92 eV. Its luminescence isn't settled, since with the atoms held the charge of −1 didn't stay on the defect, so these numbers are only for information. The atoms then move, by 12.4 amu^½ Å in mass-weighted distance, and give 1.85 eV to phonons, so the emission peaks at 0.07 eV. By the forces that set off that motion, the phonons' mean energy is 7 meV, and so the Huang–Rhys factor is 265. That makes the band 0.27 eV wide at half its height in the cold, and 0.73 eV at 300 K. The two states' parabolas cross 0.00 eV up, which is the classical barrier to capture without light. Any error in HSE06's gap passes into these energies.", "At a charge of +4 at least one starting structure didn't settle, or rearranged the whole cell, and is left out. Where Ni has a partly filled d or f shell, its levels are less sure, since r²SCAN misplaces such a shell. The spin isn't settled, since with no unpaired electrons the charge of +2 lies only about 0.07 eV higher than with two; and with one unpaired electron the charge of +1 lies only about 0.13 eV higher than with three. That near the valence-band top, and at so high a charge, (+2/+1) may not lie in the gap at all, given the error of the correction for the cell's size.", "These further numbers aren't settled. Another state at a charge of +4 isn't counted, since the whole cell rearranged. If it is counted, then by r²SCAN+rVV10's own states, at +4, +3, +2, +1, 0, −1, −2, −3 and −4, the uncounted state at a charge of +4 misses being stable by 0.01 eV.", "The remaining notes are on the crystal's structure and ground state.", "The crystal's relaxation began in space group Pc with 36 atoms in the primitive cell, and ended within 0.03 Å of the higher symmetry of space group Fdd2.", "The crystal lies 6 meV per atom above another structure of this formula, a measured one (COD 1528803) in space group I-42d."]}, "run_times": {"this_property": ["Our DFT code, r²SCAN single point, 2 runs (18 atoms): 14 s (20 k-points) and 30 s (96 k-points) on 4 vCPUs (AMD EPYC).", "Our DFT code, r²SCAN single point with band energies, 2 runs (18 atoms, 20 k-points): 13 s (bands at 37 k-points) and 17 s (bands at 55 k-points) on 16 vCPUs (AMD EPYC).", "Our DFT code, r²SCAN single point with band energies (18 atoms, 20 k-points, bands at 20 k-points): 24 s on 4 vCPUs (AMD EPYC).", "Our DFT code, HSE06 single point with band energies (18 atoms, 20 k-points, bands at 6 k-points): 32 min on 16 vCPUs (AMD EPYC).", "Our DFT code, r²SCAN single point with band energies (18 atoms, 63 k-points, bands at 4 k-points): 20 s on 4 vCPUs (AMD EPYC).", "Our DFT code, r²SCAN DFPT Γ-point phonons, permittivity and Born charges with their ground state (18 atoms, 32 k-points, further k-points of its own for the field's response): 71 s on 16 vCPUs (AMD EPYC).", "pydefect, finite-size charge corrections, 59 runs: 2 to 4 s each on 4 vCPUs, summing to 2.0 min.", "Its runs, timed or not, include those on the perfect crystal, and any on an element, but not those behind its hull of competing phases."]}}